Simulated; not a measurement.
{"formula": "Sr2Mg6Zn3", "space_group": "P-62m", "property": "orbital make-up of the electronic states", "method": {"name": "r²SCAN, with Löwdin's projections of the states", "program": "our DFT code", "known_error": "In our tests on 61 crystals, our DFT code and VASP agreed within 0.05 eV on a centre and 1 point on a share nine times in ten, but another choice of orbitals often changes a share by 10 to 60% of itself, and typically moves a centre by 0.1 eV, or by 0.3 for an early metal's d and 0.7 for a metal's p."}, "notes": ["Our DFT code projects the states on free atoms' orbitals, made orthogonal by Löwdin's method, and our own script averages over energy, so counts and shares are approximate.", "A shell's centre is the mean energy of the middle 80% of its filled states, over all its element's atoms, and its marks are the means around their 10% and 90% points. Its count includes its share of the bonds, so a formally empty shell has one too.", "In our tests against measurement (in arXiv:1505.05245 and arXiv:2007.11150), r²SCAN put the d states of Zn and Cd 1.6 to 3.2 eV too high.", "Energies are from the Fermi level, and states are counted down to −17 eV. A shell may have gaps between its marks, so its centre is a mean and needn't be a level. Weight in a distant band can pull a mark far out, and the centre too.", "Densities of states are of both spins, and are converged to about 5%, except beside narrow peaks and in dips. Those at the Fermi level are averaged over about 0.1 eV, so beside a steep edge they take in its tail.", "The empty d shell of Sr is projected on for the shares, and not for the counts.", "The d shell of Sr is wide enough to take in part of the neighbours' states, so its weight at the Fermi level can be too high."], "caution": "Some of these results are doubtful; see the notes after them.", "structure": {"cell": {"a": 8.5, "c": 4.522}, "sites": [["Sr", "2c", "1/3", "2/3", 0], ["Mg", "3f", 0.2052, 0, 0], ["Mg", "3g", 0.7139, 0, 0.5], ["Zn", "3g", 0.3852, 0, 0.5]], "relaxed_in": "r²SCAN", "starting_structure": "a calculated one from the Alexandria database"}, "values": {"filled_shells": {"Zn 3d": {"electrons_per_atom": 10.0, "centre_eV": -7.3, "lower_mark_eV": -7.3, "upper_mark_eV": -7.3}}, "states_at_the_fermi_level_per_eV_per_atom": 0.66, "mean_states_per_eV_per_atom_in_ranges_from_the_fermi_level": {"−1.5 to 0 eV": 0.49, "−0.3 to 0 eV": 0.62, "0 to 0.3 eV": 0.6, "0 to 1.5 eV": 0.48}, "shares_at_the_fermi_level_percent": {"Sr 4d": 32, "the rest": 68}, "states_at_the_fermi_level_per_eV_per_atom_of_its_element": {"Sr 4d": 1.17, "Zn 3d": 0.005}}, "ground_state": {"method": "r²SCAN", "program": "our DFT code", "energy_above_hull_meV_per_atom": 77, "magnetic_order": "none"}, "notes_on_the_results": {"notes": ["Within 1.5 eV of the Fermi level the density of states, per eV and atom and averaged over about 0.1 eV, is highest (0.66) at the Fermi level. It stays above half of that from −1.48 to +1.43 eV. Within 1.5 eV of the Fermi level it is lowest (0.31) at the upper end of that range.", "The rest of the states lies in shells that aren't named, such as most elements' outer s, or in no orbital, as between the atoms. At the Fermi level it is so large that the named shells are a poor description. Most metals' empty p shells aren't projected on, so their neighbours' counts and shares take in part of that weight."]}, "run_times": {"this_property": ["Our DFT code, r²SCAN single point with density of states, 2 runs (11 atoms, 200 k-points, 1,215-point k-mesh for the density of states): 27 to 28 s each on 16 vCPUs (AMD EPYC).", "Of these, the runs added for the analysis of the shells (methods run: r²SCAN) used 7.2 vCPU-minutes.", "Of these, the runs added for the analysis of the Fermi level (methods run: r²SCAN) used 7.5 vCPU-minutes.", "A calculation may also rest on runs that weren't added for it."]}}